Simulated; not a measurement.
{"formula": "Li2EuGeSe3S", "space_group": "Cm", "property": "effective masses", "method": {"name": "r²SCAN without spin–orbit coupling or phonons, as the bare bands' conductivity masses, averaged over each edge's carriers at 300 K", "program": "The DFT code and BoltzTraP2 26.3.1", "known_error": "We have no test on magnets or on bands as narrow as its holes', whose masses depend strongly on the functional, and whose real carriers often hop as small polarons."}, "notes": ["A carrier's mass is the harmonic mean over directions.", "The distance to the next band is the least at one k-point, among the states within 0.1 eV of the edge.", "Spin–orbit coupling on its heavy atoms can change the masses markedly.", "The moments are held in their order, which a real crystal may have lost at 300 K. Another order, even of nearly the same energy, can halve or double a heavy mass.", "Values are capped at 50 mₑ. A heavier mass is only rough, and the interpolation's noise can make it far too light.", "r²SCAN puts europium's filled 4f states too high, so the holes here may be theirs where a real crystal's aren't.", "The remaining notes are on the crystal's structure and ground state.", "r²SCAN can make the volume of a compound of divalent Eu 5% too small.", "r²SCAN puts europium's filled 4f states too high, so the real gap may be much wider than r²SCAN's.", "r²SCAN can choose the wrong magnetic order, or give one to a crystal that really has none."], "caution": "Some of these results are doubtful; see the notes after them.", "structure": {"cell": {"a": 7.936, "b": 9.696, "c": 6.171, "beta": 129.39}, "sites": [["Li", "4b", 0, 0.2419, 0], ["Eu", "2a", 0.4844, 0, 0.4958], ["Ge", "2a", 0.9906, 0, 0.5154], ["Se", "2a", 0.6218, 0, 0.1066], ["Se", "4b", 0.1546, 0.2001, 0.5057], ["S", "2a", 0.0193, 0, 0.8981]], "relaxed_in": "r²SCAN", "starting_structure": "a calculated one from the Open Quantum Materials Database"}, "values": {"electron_mass_mₑ": 0.48, "electron_masses_by_direction_mₑ": {"at 7° from a": 0.41, "along b": 0.52, "at 7° from the normal to the ab plane": 0.53}, "electron_density_of_states_mass_mₑ": 0.48, "effective_density_of_conduction_states_at_300_K_per_cm3": 8.4e+18, "distance_to_the_next_conduction_band_of_its_spin_eV": 1.1, "hole_mass_mₑ": "over 50", "hole_masses_by_direction_mₑ": {"along b": "over 50", "at 19° from the normal to the ab plane": "over 50", "at 19° from a": "over 50"}, "hole_density_of_states_mass_mₑ": 37, "effective_density_of_valence_states_at_300_K_per_cm3": 5.5e+21, "distance_to_the_next_valence_band_of_its_spin_eV": 0.0}, "ground_state": {"method": "r²SCAN", "program": "dft", "energy_above_hull_meV_per_atom": 4, "magnetic_order": "antiferromagnetic"}, "notes_on_the_results": {"notes": ["Holes: 110 mₑ along b, 130 at 19° from the normal to the ab plane and 150 at 19° from a, with a harmonic mean of 130. Their density-of-states mass, with all bands and valleys, is 36.5 mₑ. At the edge's own wavevector, the next band of its spin lies 0.05 eV lower. Among the states within 0.1 eV of the edge, that vertical distance falls to zero.", "The gap of these bands, 0.23 eV, is well under HSE06's, 1.90, so their edges may be other states than the real ones, or have other shapes.", "The magnetic cell is twice as large as the crystal's primitive cell. That folds the bands, so the next band can be the same one, brought from another wavevector."]}, "run_times": {"this_property": ["r²SCAN single point with band energies, 6 runs (16 atoms, 96 k-points, spin-polarised): from 33 s (bands at 46 k-points) to 2.4 min (bands at 320 k-points) on 16 vCPUs (Intel Xeon), summing to 8.1 min.", "BoltzTraP2, band interpolation and Boltzmann transport (16 atoms, 16 bands, 308 irreducible k-points): 15 s on 4 vCPUs (AMD EPYC).", "Together these used 2.2 vCPU-hours."]}}